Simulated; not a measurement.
{"fragment": "Al(CH3)3Cl", "formula": "AlC3H9Cl", "face": "Cu(111)", "about": "Part of a network of reactions for the thermal atomic layer deposition of Cu on itself. The slab was cut from the crystal at rev-vdW-DF2's lattice (a = 3.608 Å), and is 6.2 Å thick, with its lowest 50% of atoms held. In rev-vdW-DF2's tests of this slab with Cl, CO and an adatom, a finer k-mesh than the energies' moved an energy of adsorption by up to 0.02 eV (1.4%), a wider cell (where the site was the same) by 0.03 eV (2.2%), and more held layers by 0.04 eV (3.0%), where the percentages are of those energies' mean size.", "method": "Plane-wave PAW DFT. rev-vdW-DF2 made the structures and vibrations, from starts that learned potentials proposed, and r²SCAN+rVV10, optB88-vdW and RPBE are single points on those structures. optB88-vdW is close kin to rev-vdW-DF2, so their agreement shows little, and RPBE has no dispersion, so it binds large fragments too weakly. A star marks what is adsorbed. Each fragment is alone in its cell on a clean face, where a film that grows is crowded and rough. Energies are electronic, with no zero-point energy unless they say so. The slab is Cu64, with its lowest 32 atoms held, in a cell of 0.90 nm² by 25 Å, with a dipole correction. Its k-mesh is 2×2 shifted for structures and 4×4 shifted for energies, which are extrapolated from a Gaussian smearing of 0.2 eV. Each energy had a search for lower electronic states. rev-vdW-DF2's also tested for a magnet, and the other methods have spin only where it found one. Free molecules and solids were relaxed in rev-vdW-DF2 too, in cells and meshes of their own, and each method has one cutoff for them and the slab. Atoms count as bonded within 1.22 times the sum of their covalent radii plus 0.1 Å, and hollows of different stacking aren't told apart. Wavenumbers are with the slab held still, so by the reduced mass the stretch of a bond to one of its atoms is too low, by up to about half where that atom is much the lighter.", "search": "The learned potential PET-MAD relaxed 112 starts, which were made by docking it at random sites. It then tried 96 changes to the lowest. Another learned potential relaxed 144 more starts. DFT relaxed 6 of the proposed structures. Its state came from none of those searches' starts, but from a second search or a saddle's descent.", "known_errors": ["Against 9 binding energies of H, O and small molecules on Ru, Rh and Ir, derived from measurements, the mean absolute error was 0.33 eV (29% of the mean size) in rev-vdW-DF2, 0.49 (43%) in r²SCAN+rVV10, 0.33 (29%) in optB88-vdW and 0.29 (25%) in RPBE. In rev-vdW-DF2, all of them were too strong. RPBE's error is mostly that of NH₃ and two alkanes, which it binds too weakly or not at all. In rev-vdW-DF2, 7 differences between them of over 0.2 eV (0.61 on average) were 25% off, and 100% had the right sign. So rev-vdW-DF2 missed our pass mark (0.2 eV and 25%, with differences under 50% off and 85% right in sign). Trends between faces are barely tested. No measured case had a halogen, a precursor or a large ligand, or was on Mo or a compound.", "In all 26 whole reactions that were checked against tabulated enthalpies (of metal halides, carbonyls and RuO₄), all four methods put the way from the gaseous precursor to the film too far uphill, by a mean 1.6 to 1.9 eV a molecule (47% to 57% of the mean size). Their spread doesn't show this error, and how it's shared among the steps is unknown.", "A random 75 early fragments were searched again, about three times as hard and from another seed. In rev-vdW-DF2 that found a state over 0.1 eV lower (3% of a mean formation energy) in 6 of them, by at most 0.8 eV. The larger ones among them had had about 50 to 65 starts on PET-MAD, where later ones have 112."], "first_starts_that_became_something_else_on_PET-MAD": {"Al(CH3)2Cl* + CH3*": 38, "Al(CH3)3* + Cl*": 30}, "formation_energy_eV": {"reaction": "Al(solid) + 3 CH4(g) + HCl(g) → Al(CH3)3Cl* + 2 H2(g)", "rev-vdW-DF2": 0.29, "r²SCAN+rVV10": 0.0, "optB88-vdW": -0.06, "RPBE": 1.66, "range": "1.72 eV, 342% of their mean size (0.35 eV without RPBE)", "signs": "differ"}, "in_rev-vdW-DF2": {"bonded": "Cl to 2 Cu", "bonds_to_the_slab_Å": {"Cl14–Cu(s)": [2.43, 2.47]}, "own_bonds_Å": {"Al1–C2": 1.98, "Al1–C6": 2.0, "Al1–C10": 1.97, "Al1–Cl14": 2.51}, "bader_charge_e": -0.57, "bader_charges_e": {"Al1": 2.28, "C2": -0.69, "C6": -0.67, "C10": -0.7, "Cl14": -0.64}, "work_function_eV": {"clean": 5.02, "with_it": 5.27}, "d_band_centre_of_the_bonded_atoms_when_clean_eV": -2.44, "largest_move_of_a_slab_atom_Å": 0.07, "wavenumbers_cm-1": "3 24 33 64 69 85 92 107 119 134 143 167 178 190 202 499 532 561 572 598 631 667 694 711 1087 1134 1174 1344 1354 1376 1386 1403 1405 2718 2786 2924 2940 2942 2988 2990 2995 3007", "poses_and_their_eV_above_it_on_the_structures_mesh": [["Cl to 2 Cu", 0.0], ["Cl to 3 Cu", 0.0]], "structure_Å": "Al1 0.00 0.00 3.70; C2 -1.45 1.26 3.19; H3 -1.48 2.16 3.82; H4 -1.28 1.61 2.15; H5 -2.45 0.79 3.22; C6 1.79 0.49 2.98; H7 1.61 1.06 2.04; H8 2.40 1.15 3.62; H9 2.41 -0.40 2.74; C10 -0.11 -1.04 5.37; H11 -1.11 -1.47 5.52; H12 0.11 -0.40 6.24; H13 0.62 -1.87 5.39; Cl14 -0.53 -1.83 2.07; Cu(s) -1.87 -1.42 0.04; Cu(s) 0.73 -1.44 0.03"}, "run_times": ["a search for a fragment's poses with the learned potential PET-MAD (78 atoms): 1,031 s on 16 vCPUs (AMD EPYC).", "relaxations with a learned potential, and not DFT (78 atoms): 27 s on one shared H100.", "rev-vdW-DF2 relaxation of a slab, 7 runs (64 to 78 atoms): 33 to 435 s each on 16 vCPUs (AMD EPYC, Intel Xeon).", "rev-vdW-DF2 single point on a slab, with a search for lower electronic states, 4 runs (64 to 78 atoms): 22 to 575 s each on 16 vCPUs (AMD EPYC, Intel Xeon).", "r²SCAN+rVV10 single point on a slab, with a search for lower electronic states, 2 runs (64 to 78 atoms): 210 to 504 s each on 16 vCPUs (AMD EPYC, Intel Xeon).", "optB88-vdW single point on a slab, with a search for lower electronic states, 2 runs (64 to 78 atoms): 73 to 89 s each on 16 vCPUs (AMD EPYC, Intel Xeon).", "RPBE single point on a slab, with a search for lower electronic states, 2 runs (64 to 78 atoms): 50 to 69 s each on 16 vCPUs (AMD EPYC, Intel Xeon).", "rev-vdW-DF2 force constants of an adsorbate by finite differences in the DFT code, 3 runs (78 atoms): 413 to 797 s each on 16 vCPUs (AMD EPYC, Intel Xeon)."]}